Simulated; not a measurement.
{"formula": "Ag3CrTi3S8", "space_group": "R-3m", "property": "orbital make-up of the electronic states", "method": {"name": "r²SCAN, with Löwdin's projections of the states", "program": "our DFT code", "known_error": "In our tests on 61 crystals, our DFT code and VASP agreed within 0.05 eV on a centre and 1 point on a share nine times in ten, but another choice of orbitals often changes a share by 10 to 60% of itself, and typically moves a centre by 0.1 eV, or by 0.3 for an early metal's d and 0.7 for a metal's p."}, "notes": ["Our DFT code projects the states on free atoms' orbitals, made orthogonal by Löwdin's method, and our own script averages over energy, so counts and shares are approximate.", "A shell's centre is the mean energy of the middle 80% of its filled states, over all its element's atoms, and its marks are the means around their 10% and 90% points. Its count includes its share of the bonds, so a formally empty shell has one too.", "Energies are from the Fermi level, and states are counted down to −12 eV, or −17 for Cr 3d, Ti 3d and S 3p. A shell may have gaps between its marks, so its centre is a mean and needn't be a level. Weight in a distant band can pull a mark far out, and the centre too.", "Densities of states are of both spins, and are converged to about 5%, except beside narrow peaks and in dips. Those at the Fermi level are averaged over about 0.1 eV, so beside a steep edge they take in its tail.", "The rest of the states lies in shells that aren't named, such as most elements' outer s, or in no orbital, as between the atoms. Most metals' empty p shells aren't projected on, so their neighbours' counts and shares take in part of that weight.", "The remaining notes are on the crystal's structure and ground state.", "Without a U, r²SCAN can turn an insulating sulfide or selenide with moments into a metal, as r²SCAN did GaV₄S₈ in our tests, though most such metals had no gap in HSE06 either.", "r²SCAN can give a metal moments that are too large, or that the real one lacks, and can choose the wrong order."], "values": {"filled_shells": {"Ag 4d": {"electrons_per_atom": 9.9, "centre_eV": -4.06, "lower_mark_eV": -5.3, "upper_mark_eV": -2.4}, "Cr 3d": {"electrons_per_atom": 4.7, "centre_eV": -3.13, "lower_mark_eV": -6.4, "upper_mark_eV": -1.6}, "Ti 3d": {"electrons_per_atom": 2.6, "centre_eV": -3.35, "lower_mark_eV": null, "upper_mark_eV": -0.3}, "S 3p": {"electrons_per_atom": 4.7, "centre_eV": -4.02, "lower_mark_eV": -6.0, "upper_mark_eV": -1.8}}, "states_at_the_fermi_level_per_eV_per_atom": 0.21, "mean_states_per_eV_per_atom_in_ranges_from_the_fermi_level": {"−1.5 to 0 eV": 0.18, "−0.3 to 0 eV": 0.2, "0 to 0.3 eV": 0.35, "0 to 1.5 eV": 0.67}, "shares_at_the_fermi_level_percent": {"Ti 3d": 73, "S 3p": 15, "Cr 3d": 2, "Ag 4d": 1, "the rest": 9}, "states_at_the_fermi_level_per_eV_per_atom_of_its_element": {"Ag 4d": 0.011, "Cr 3d": 0.071, "Ti 3d": 0.78, "S 3p": 0.059}}, "structure": {"cell": {"a": 6.944, "c": 20.063}, "sites": [["Ag", "9d", 0.5, 0, 0.5], ["Cr", "3a", 0, 0, 0], ["Ti", "9e", 0.5, 0, 0], ["S", "6c", 0, 0, 0.2627], ["S", "18h", 0.1636, 0.8364, 0.0704]], "relaxed_in": "r²SCAN", "starting_structure": "a calculated one from the Alexandria database"}, "ground_state": {"method": "r²SCAN", "program": "our DFT code", "energy_above_hull_meV_per_atom": 78, "magnetic_order": "ferrimagnetic"}, "notes_on_the_results": {"notes": ["Part of Ti 3d lies far down, among the s bands, which pull its lower mark down to −8.3 eV, so that isn't given as a value.", "Within 1.5 eV of the Fermi level the density of states, per eV and atom and averaged over about 0.1 eV, is highest (1.03) at +0.75 eV. Within 1.5 eV of the Fermi level it is lowest (0.005) at −0.75 eV."]}, "run_times": {"this_property": ["Our DFT code, r²SCAN single point with density of states (15 atoms, 6×6×6 k-mesh, 12×12×12 k-mesh for the density of states, spin-polarised): 2.0 min on 16 vCPUs (Intel Xeon)."]}}